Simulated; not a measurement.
{"formula": "Sc2MgNi2", "space_group": "P4/mbm", "property": "plasma frequency and Fermi velocity", "method": {"name": "r²SCAN", "program": "The DFT code and BoltzTraP2 26.3.1", "known_error": "In our tests on 28 metals, its plasma frequencies missed the measured ones by 13% in the median and were mostly too high, most of all in the magnets Fe and FeSn, at 1.7 and 2.6 times the measured."}, "notes": ["BoltzTraP2 interpolated the bands from 784 irreducible k-points. The sums over the Fermi surface are at 300 K, without spin–orbit coupling. The plasma frequency is Drude's, unscreened. All electrons are taken to have one mean free path λ, which isn't calculated. Correlations that make electrons heavier are left out."], "structure": {"cell": {"a": 7.179, "c": 3.312}, "sites": [["Sc", "4g", 0.1616, 0.6616, 0], ["Mg", "2b", 0, 0, 0.5], ["Ni", "4h", 0.3709, 0.8709, 0.5]], "relaxed_in": "r²SCAN", "starting_structure": "a calculated one from the Open Quantum Materials Database"}, "values": {"plasma_frequency_eV": 3.92, "rms_fermi_velocity_1e5_m_per_s": 3.48, "resistivity_times_mean_free_path_1e-16_ohm_m2": 12.9, "lowest_plasma_frequency_eV": 2.78, "highest_plasma_frequency_eV": 4.38, "resistivity_times_mean_free_path_along_best_axis_1e-16_ohm_m2": 11.1, "resistivity_times_mean_free_path_along_worst_axis_1e-16_ohm_m2": 19.2}, "ground_state": {"method": "r²SCAN", "program": "dft", "energy_above_hull_meV_per_atom": 21, "magnetic_order": "none"}, "notes_on_the_results": {"notes": ["The plasma frequency is 4.38 eV in the ab plane and 2.78 along c, with a root mean square of 3.92. On their own k-mesh, these sums have 0.83 states per eV and atom at the Fermi level.", "The resistivity times λ is 11.1 × 10⁻¹⁶ Ω m² in the ab plane and 19.2 along c, with a harmonic mean of 12.9."]}, "run_times": {"this_property": ["r²SCAN single point with band energies (10 atoms, 252 k-points, bands at 60 k-points): 17 s on 4 vCPUs (AMD EPYC).", "r²SCAN single point with band energies, 6 runs (10 atoms, 252 k-points): from 9 s (bands at 130 k-points) to 20 s (bands at 784 k-points) on 16 vCPUs (AMD EPYC), summing to 76 s.", "BoltzTraP2, band interpolation and Boltzmann transport, 4 runs (10 atoms, 10 bands): from 4 s (130 irreducible k-points) to 8 s (784 irreducible k-points) on 4 vCPUs (AMD EPYC), summing to 21 s.", "Together these used 23 vCPU-minutes."]}}